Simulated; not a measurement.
{"material": "amorphous B₃₉H₃₇N₂₄ at 2.572 g/cm³", "family": "covalent amorphous films", "design": {"base": "B", "second": "H", "second_percent": 37, "third": "N", "third_percent": 24, "fourth": null, "fourth_percent": 0, "packing": 103}, "nominal_atomic_percent": {"B": 39.0, "H": 37.0, "N": 24.0}, "method": "One cell of this glass, which learned potentials quenched from the melt and DFT then relaxed. One cell's values scatter about the glass's. Springs hindered gas molecules from forming while it was hot, and where there is Si they also hinder any O from bonding to C or H. The density is an input. So fast a quench leaves far more dangling bonds than a real film has, and the composition may really crystallise or unmix. VASP then calculated the cells in r²SCAN+rVV10 at one k-point, without spin. A cell counts as relaxed if no force is over 0.15 eV/Å. A learned potential proposes how the ions follow a strain or a field, and directions in which it slides are pinned. That can leave one cell's modulus a fifth too high. The moduli are Voigt's averages, an upper bound. Neighbours are counted within 0.4 Å of the sum of their covalent radii but not across four-membered rings, and their means are over the atoms other than hydrogen. The mean bond length averages each kind of bond's median, and leaves out bonds to hydrogen. The formation energy is from the elements' crystals and molecules, whose runs had their own cutoff and k-meshes, with no correction. The electrons' responses are plain r²SCAN's. The spectrum is of independent electrons on a finer mesh, with the empty bands raised by HSE06's shift. The index is at 633 nm, from ε∞ in a finite field, with that spectrum's dispersion. A defect's absorption can pull a cell's index below √ε∞.", "check_against_measurements": {"summary": "Against measurements on deposited films, at their measured densities, this method's mean error, and its root-mean-square error in a change, were: Young's modulus 15% high and 31% (9 cases, and 4 with no value); index 31% high and 76% (10 cases, and 7 with no value); dielectric constant κ 4% low and 23% (13 cases, and 1 with no value). Over amorphous materials of all sorts, they were 1% high and 2% for 50 bond lengths, and 1% high and 13% for 53 coordination numbers. The index did no better than predicting no change. No formation energy or thermal conductivity was compared.", "properties": {"Young's modulus": {"bar": "missed, with an error in a change of 31%, against a bar of 22% and 143% for predicting no change", "least_change_taken_as_resolved": "37%"}, "dielectric constant κ": {"bar": "missed, with an error in a change of 23%, against a bar of 15% and 40% for predicting no change", "least_change_taken_as_resolved": "27%"}, "mean bond length": {"bar": "missed, with an error in a change of 2.7% among films, against a bar of 2% and 22% for predicting no change", "least_change_taken_as_resolved": "4%"}, "mean coordination number": {"bar": "missed, with an error in a change of 13% (15% among films), against a bar of 10% and 69% for predicting no change", "least_change_taken_as_resolved": "17%"}}, "failed": {"refractive index": "an error in a change of 76%, against a bar of 3.5% and 18% for predicting no change"}}, "atoms_in_the_cell": {"B": 54, "H": 51, "N": 33}, "density_g_per_cm3": 2.572, "youngs_modulus_gpa": 388.914, "mean_coordination": 4.333, "mean_bond_length_angstrom": 1.593, "formation_energy_ev_per_atom": -0.241, "pressure_gpa": 31.432, "static_dielectric_constant": 7.899, "refractive_index": 2.588, "bulk_modulus_gpa": 259.269, "shear_modulus_gpa": 155.566, "electronic_dielectric_constant": 5.642, "hse06_gap_between_levels_at_gamma_ev": 2.357, "failures": [], "structure_from_the_learned_potential": {"cubic_cell_side_angstrom": 8.915, "positions_angstrom": {"B": [[4.503, 0.118, 8.346], [3.748, 3.413, 4.866], [7.246, 7.113, 2.725], [0.198, 1.938, 7.172], [7.6, 1.896, 0.946], [2.153, 1.403, 5.528], [5.86, 2.464, 7.014], [7.863, 3.599, 2.274], [8.53, 2.085, 2.601], [0.128, 0.474, 2.542], [3.692, 3.882, 7.197], [2.013, 5.151, 4.982], [2.056, 0.007, 7.119], [1.113, 7.5, 0.245], [8.371, 5.916, 3.279], [4.169, 5.202, 8.908], [0.6, 1.688, 1.331], [7.771, 3.821, 5.9], [3.947, 1.166, 3.747], [8.224, 6.081, 1.559], [1.441, 6.548, 6.96], [5.827, 5.193, 4.34], [6.777, 3.321, 0.882], [4.534, 3.349, 2.538], [2.531, 7.532, 5.029], [7.426, 0.831, 2.431], [7.258, 4.63, 8.045], [2.743, 0.912, 0.875], [5.882, 6.782, 8.432], [5.576, 4.592, 6.198], [7.913, 8.259, 1.803], [7.377, 6.201, 6.322], [3.81, 7.204, 7.156], [5.918, 2.507, 4.461], [6.276, 4.248, 2.211], [7.678, 1.31, 5.807], [8.485, 8.201, 7.275], [5.576, 6.999, 2.8], [4.93, 5.228, 2.311], [6.065, 8.496, 8.616], [6.801, 0.415, 0.952], [0.228, 4.26, 1.387], [5.367, 7.344, 5.643], [0.583, 2.847, 4.731], [1.966, 3.546, 3.128], [2.29, 5.611, 1.672], [6.515, 5.921, 1.686], [5.197, 0.026, 1.161], [1.901, 5.421, 8.23], [0.467, 4.965, 7.188], [7.312, 4.665, 3.562], [7.043, 0.931, 8.257], [7.697, 7.37, 8.429], [2.442, 3.421, 0.74]], "H": [[2.043, 6.128, 2.652], [3.918, 8.078, 2.641], [5.651, 1.543, 2.615], [5.74, 8.052, 4.763], [5.739, 3.033, 0.431], [2.644, 6.412, 7.377], [3.951, 1.805, 7.435], [4.39, 0.142, 4.106], [4.512, 1.979, 0.511], [2.177, 2.143, 7.673], [8.593, 4.551, 8.087], [6.74, 0.578, 3.353], [4.63, 4.815, 6.994], [5.691, 7.953, 6.621], [7.885, 6.946, 3.832], [8.87, 2.263, 3.806], [0.23, 3.652, 0.363], [6.378, 1.956, 8.064], [3.082, 1.109, 2.906], [6.423, 7.687, 3.525], [8.888, 7.246, 5.377], [2.727, 5.595, 4.173], [5.694, 0.694, 5.816], [8.043, 0.634, 4.9], [4.098, 1.528, 5.743], [7.366, 4.277, 0.293], [1.839, 2.387, 2.992], [0.05, 2.677, 8.074], [3.469, 4.799, 3.519], [0.986, 3.922, 7.107], [0.729, 0.174, 3.476], [3.026, 7.859, 0.59], [8.883, 5.343, 5.148], [0.976, 8.721, 5.342], [5.072, 4.454, 8.901], [2.116, 3.544, 6.11], [8.842, 5.308, 0.751], [2.285, 8.078, 1.969], [6.984, 2.53, 4.032], [3.989, 6.623, 1.397], [3.831, 6.118, 5.313], [1.54, 7.426, 3.332], [7.445, 8.097, 5.393], [0.618, 0.397, 1.377], [3.894, 3.205, 1.409], [7.469, 3.921, 4.62], [8.752, 1.626, 0.329], [0.526, 6.177, 3.666], [2.384, 8.777, 3.532], [1.32, 1.745, 4.688], [5.926, 6.318, 0.706]], "N": [[4.518, 6.406, 8.106], [1.059, 7.891, 7.655], [1.934, 2.031, 0.757], [2.257, 8.409, 0.975], [2.924, 4.124, 5.928], [3.861, 7.067, 5.677], [6.069, 5.942, 5.667], [1.76, 6.21, 0.424], [7.089, 6.092, 7.842], [3.468, 1.887, 5.039], [8.559, 2.597, 5.855], [4.167, 1.021, 0.602], [2.462, 7.773, 3.565], [1.566, 6.468, 5.539], [8.109, 0.771, 7.224], [5.048, 2.076, 3.222], [1.953, 8.822, 5.603], [3.428, 3.779, 3.453], [4.467, 2.661, 7.385], [8.054, 7.509, 5.945], [8.428, 5.133, 6.037], [1.717, 4.213, 1.764], [4.873, 5.962, 3.569], [1.692, 1.549, 7.017], [6.645, 3.797, 6.932], [3.48, 8.603, 7.511], [4.786, 8.0, 2.117], [6.157, 1.606, 5.775], [5.222, 3.807, 4.972], [3.838, 5.605, 1.4], [8.572, 7.369, 0.754], [2.905, 4.301, 8.417], [1.191, 4.037, 4.319]]}}, "structure_relaxed_by_dft": {"cubic_cell_side_angstrom": 8.915, "positions_angstrom": {"B": [[4.553, 0.184, 8.363], [3.741, 3.399, 4.846], [7.225, 7.133, 2.755], [0.211, 1.943, 7.163], [7.563, 1.946, 1.048], [2.147, 1.37, 5.492], [5.869, 2.468, 7.03], [7.861, 3.569, 2.162], [8.543, 2.065, 2.647], [0.158, 0.477, 2.559], [3.689, 3.88, 7.188], [2.003, 5.138, 4.967], [2.095, 8.912, 7.112], [1.128, 7.502, 0.255], [8.394, 5.95, 3.291], [4.146, 5.204, 8.902], [0.647, 1.696, 1.397], [7.761, 3.832, 5.887], [3.971, 1.148, 3.744], [8.206, 6.139, 1.592], [1.401, 6.52, 6.96], [5.831, 5.163, 4.282], [6.779, 3.371, 0.836], [4.55, 3.297, 2.534], [2.505, 7.505, 5.015], [7.434, 0.769, 2.483], [7.273, 4.652, 8.027], [2.767, 0.922, 0.855], [5.89, 6.759, 8.45], [5.579, 4.59, 6.177], [7.927, 8.253, 1.811], [7.37, 6.215, 6.299], [4.044, 7.339, 7.086], [5.912, 2.503, 4.479], [6.271, 4.255, 2.213], [7.694, 1.312, 5.804], [8.502, 8.207, 7.269], [5.55, 7.001, 2.817], [4.906, 5.202, 2.317], [6.083, 8.495, 8.656], [6.8, 0.458, 0.99], [0.252, 4.217, 1.36], [5.329, 7.277, 5.628], [0.571, 2.876, 4.725], [1.996, 3.505, 3.101], [2.291, 5.593, 1.67], [6.518, 5.945, 1.704], [5.191, 0.029, 1.203], [1.948, 5.462, 8.214], [0.431, 4.994, 7.16], [7.351, 4.667, 3.511], [7.03, 0.888, 8.228], [7.679, 7.397, 8.443], [2.265, 3.443, 0.642]], "H": [[2.07, 6.105, 2.656], [3.865, 8.038, 2.65], [5.682, 1.518, 2.631], [5.712, 8.103, 4.87], [5.729, 3.062, 0.433], [2.573, 6.216, 7.352], [3.942, 1.814, 7.414], [4.399, 0.114, 4.108], [4.543, 1.992, 0.608], [2.189, 2.164, 7.614], [8.571, 4.54, 8.083], [6.767, 0.575, 3.427], [4.618, 4.827, 6.958], [5.577, 7.856, 6.68], [7.854, 6.921, 3.882], [8.712, 2.214, 3.841], [0.299, 3.697, 0.281], [6.442, 1.988, 8.084], [3.118, 1.06, 2.89], [6.381, 7.682, 3.551], [8.912, 7.214, 5.392], [2.737, 5.581, 4.182], [5.703, 0.705, 5.809], [8.077, 0.644, 4.902], [4.09, 1.537, 5.739], [7.141, 4.467, 0.311], [1.871, 2.343, 3.007], [0.07, 2.674, 8.062], [3.47, 4.781, 3.519], [1.001, 3.974, 7.106], [0.789, 0.22, 3.491], [3.054, 7.869, 0.557], [8.848, 5.359, 5.12], [0.963, 8.696, 5.403], [5.054, 4.463, 8.854], [2.118, 3.505, 6.096], [8.775, 5.302, 0.814], [2.325, 8.085, 1.949], [6.968, 2.578, 4.041], [3.984, 6.601, 1.424], [3.781, 6.051, 5.408], [1.513, 7.42, 3.306], [7.496, 8.126, 5.369], [0.65, 0.398, 1.389], [4.077, 3.157, 1.429], [7.427, 3.985, 4.646], [8.706, 1.72, 0.435], [0.54, 6.215, 3.676], [2.36, 8.766, 3.52], [1.291, 1.718, 4.643], [5.875, 6.363, 0.749]], "N": [[4.499, 6.445, 8.115], [1.088, 7.88, 7.661], [1.936, 2.021, 0.734], [2.288, 8.42, 0.957], [2.91, 4.098, 5.905], [3.831, 7.028, 5.666], [6.072, 5.935, 5.627], [1.74, 6.2, 0.443], [7.086, 6.105, 7.823], [3.464, 1.866, 5.016], [8.565, 2.612, 5.845], [4.192, 1.036, 0.623], [2.438, 7.762, 3.552], [1.542, 6.448, 5.537], [8.13, 0.772, 7.215], [5.083, 2.051, 3.244], [1.955, 8.794, 5.609], [3.44, 3.757, 3.431], [4.473, 2.664, 7.386], [8.068, 7.517, 5.94], [8.409, 5.137, 6.018], [1.729, 4.191, 1.773], [4.848, 5.944, 3.56], [1.694, 1.553, 6.984], [6.638, 3.808, 6.929], [3.566, 8.69, 7.456], [4.745, 7.985, 2.125], [6.183, 1.607, 5.783], [5.215, 3.806, 4.964], [3.832, 5.576, 1.393], [8.59, 7.393, 0.748], [2.871, 4.285, 8.403], [1.192, 4.021, 4.288]]}}, "run_times": ["melt and quenches on learned NEPs in LAMMPS, and an anneal on PET-MAD-S 1.6, 6 runs (134 to 138 atoms): 5,351 to 5,568 s each on 4 vCPUs (Intel Xeon).", "r²SCAN+rVV10 relaxation in VASP, 6 runs (134 to 138 atoms): 456 to 1,006 s each on 16 vCPUs (AMD EPYC, Intel Xeon).", "r²SCAN response to a field in VASP, 4 runs (134 to 138 atoms): 440 to 648 s each on 16 vCPUs (AMD EPYC, Intel Xeon).", "r²SCAN+rVV10 force constants in VASP, 4 runs (134 to 138 atoms): 683 to 811 s each on 16 vCPUs (AMD EPYC, Intel Xeon).", "r²SCAN+rVV10 elastic constants in VASP, 6 runs (134 to 138 atoms): 598 to 942 s each on 16 vCPUs (AMD EPYC, Intel Xeon).", "HSE06 levels in VASP, 4 runs (134 to 138 atoms): 65 to 89 s each on 16 vCPUs (AMD EPYC, Intel Xeon).", "r²SCAN optical spectrum in VASP, 4 runs (134 to 138 atoms): 219 to 504 s each on 16 vCPUs (AMD EPYC, Intel Xeon)."]}